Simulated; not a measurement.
{"formula": "Na5HgF8", "space_group": "I-4", "property": "effective masses", "method": {"name": "r²SCAN without spin–orbit coupling or phonons, as the bare bands' conductivity masses, averaged over each edge's carriers at 300 K", "program": "The DFT code and BoltzTraP2 26.3.1"}, "notes": ["A carrier's mass is the harmonic mean over directions.", "The distance to the next band is the least at one k-point, among the states within 0.1 eV of the edge.", "The masses are averaged over magnetic domains.", "The moments are held in their order, which a real crystal may have lost at 300 K. Another order, even of nearly the same energy, can halve or double a heavy mass.", "Values are capped at 50 mₑ. A heavier mass is only rough, and the interpolation's noise can make it far too light.", "The remaining notes are on the crystal's structure and ground state.", "r²SCAN can choose the wrong magnetic order, or give one to a crystal that really has none."], "caution": "Some of these results are doubtful; see the notes after them.", "values": {"electron_mass_mₑ": 28, "electron_masses_by_direction_mₑ": {"in the ab plane": 23, "along c": "over 50"}, "electron_density_of_states_mass_mₑ": 12, "effective_density_of_conduction_states_at_300_K_per_cm3": 1.1e+21, "distance_to_the_next_conduction_band_of_its_spin_eV": 4.05, "hole_mass_mₑ": "over 50", "hole_masses_by_direction_mₑ": {"in the ab plane": "over 50", "along c": "over 50"}, "hole_density_of_states_mass_mₑ": 43, "effective_density_of_valence_states_at_300_K_per_cm3": 7e+21, "distance_to_the_next_valence_band_of_its_spin_eV": 0.0}, "structure": {"cell": {"a": 6.896, "c": 7.048}, "sites": [["Na", "2a", 0, 0, 0], ["Na", "8g", 0.1225, 0.2686, 0.6234], ["Hg", "2c", 0, 0.5, 0.25], ["F", "8g", 0.045, 0.199, 0.3023], ["F", "8g", 0.0808, 0.3161, 0.9417]], "relaxed_in": "r²SCAN", "starting_structure": "a calculated one from the Alexandria database"}, "ground_state": {"method": "r²SCAN", "program": "dft", "energy_above_hull_meV_per_atom": 46, "magnetic_order": "antiferromagnetic"}, "notes_on_the_results": {"notes": ["Electrons: 22.7 mₑ in the ab plane and 51 along c, with a harmonic mean of 27.9. Their density-of-states mass, with all bands and valleys, is 12.4 mₑ. At the edge's own wavevector, the next band of its spin lies 5.04 eV higher. Among the states within 0.1 eV of the edge, that vertical distance falls to about 4.05 eV.", "Holes: 54 mₑ in the ab plane and 81 along c, with a harmonic mean of 61. Their density-of-states mass, with all bands and valleys, is 42.7 mₑ. At the edge's own wavevector, the next band of its spin lies 0.03 eV lower. Among the states within 0.1 eV of the edge, that vertical distance falls to zero.", "The gap of these bands, 0.58 eV, is well under HSE06's, 1.71, so their edges may be other states than the real ones, or have other shapes.", "The magnetic cell is twice as large as the crystal's primitive cell. That folds the bands, so the next band can be the same one, brought from another wavevector.", "A check of the slopes at some points suggests that the interpolation makes the holes about 10% too heavy.", "The remaining notes are on the crystal's structure and ground state.", "At its size, the gap in r²SCAN is typically 20 to 40% too narrow, by our tests, and can be under half the real one."], "on_the_method": {"known_error": "We have no test on magnets or on bands as narrow as its electrons' and holes', whose masses depend strongly on the functional, and whose real carriers often hop as small polarons."}}, "run_times": {"this_property": ["r²SCAN single point with band energies, 5 runs (28 atoms, 128 k-points, spin-polarised): from 23 s (bands at 1 k-point) to 3.1 min (bands at 320 k-points) on 16 vCPUs (Intel Xeon), summing to 9.1 min.", "BoltzTraP2, band interpolation and Boltzmann transport (28 atoms, 36 bands, 138 irreducible k-points): 11 s on 4 vCPUs (AMD EPYC).", "Together these used 2.4 vCPU-hours."]}}